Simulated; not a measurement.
{"formula": "LaNiIrGa2", "space_group": "P4/nmm", "property": "optical response and colour of a metal", "method": {"name": "r²SCAN", "program": "dft", "known_error": "In our tests on 21 metals, its reflectance near 633 nm missed the measured one by 4 percentage points in the median, but by 19 to 28 in copper, TiN and AuAl₂, and in an earlier test by 38 in VN."}, "notes": ["The spectrum is that of independent particles, without local fields or spin–orbit coupling. The free electrons' damping isn't calculated, but taken as 0.1 eV. The transitions between bands are smeared by 0.1 eV, and their lifetimes, which would smooth peaks and dips, are left out.", "A reflectance is a flat surface's at normal incidence, and the colour is that of its mirror reflection in daylight. They and ε are means over polarisations. The film is free-standing and has that mean ε, and the sunlight is AM1.5G. The sphere is far smaller than the wavelength, and a value for a range is a mean over photon energy. The dip is the lowest clear local minimum from 390 to 750 nm, and its place is only rough.", "r²SCAN misplaces the f levels of La, so the transitions from or to them are unreliable.", "The lowest plasmon is taken as the first energy at which ε₁ rises through zero with an ε₂ under 2, or under 5 if that zero is sharp. The strongest peak of energy loss can lie far higher. Over 8 eV ε₁ often grazes zero, so the plasmon can be many eV wide, and another zero could have counted. Its energy hasn't been tested against measurement."], "structure": {"origin_choice": 2, "cell": {"a": 4.287, "c": 9.801}, "sites": [["La", "2c", 0.25, 0.25, 0.2444], ["Ni", "2c", 0.25, 0.25, 0.6198], ["Ir", "2a", 0.75, 0.25, 0], ["Ga", "2b", 0.75, 0.25, 0.5], ["Ga", "2c", 0.25, 0.25, 0.8668]], "relaxed_in": "r²SCAN", "starting_structure": "a guess, made by putting other elements into another crystal's structure, and relaxing or resizing it with learned potentials"}, "values": {"unscreened_plasma_energy_of_free_electrons_eV": 3.76, "least_unscreened_plasma_energy_over_polarisations_eV": 3.0, "polarisation_of_plasmon_and_onset": "across c", "lowest_plasmon_eV": 13.39, "interband_onset_eV": null, "reflectance_percent": {"450 nm": 52, "550 nm": 59, "633 nm": 53, "650 nm": 51}, "permittivity_at_633_nm": {"ε1": 4.2, "ε2": 23}, "dip_in_reflectance": {"wavelength_nm": 660, "reflectance_percent": 51}, "interband_ε2": {"0.5 eV": 66, "0.75 eV": 47, "1 eV": 33, "1.25 eV": 23, "1.5 eV": 23, "2 eV": 24, "3 eV": 11, "5 eV": 7.3}, "colour_CIELAB": {"L*": 80, "a*": -4, "b*": 4, "C*": 6}, "sunlight_absorbed_by_an_opaque_piece_percent": 41, "daylight_through_a_10_nm_film_percent": 20, "width_of_hyperbolic_range_eV": 0.0, "absorption_of_a_small_sphere_in_water_um2_per_um3": {"400 to 700 nm": 17, "700 to 1350 nm": 5.7}, "mean_interband_ε2_from_800_to_2500_nm": 36}, "ground_state": {"method": "r²SCAN", "program": "dft", "energy_above_hull_meV_per_atom": 2, "magnetic_order": "none"}, "notes_on_the_results": {"notes": ["The free electrons' plasma energy is 3.76 eV (4.1 across c and 3.0 along c). The plasmon is given for light polarised across c, where the crystal conducts best. That polarisation's ε₁ first rises through zero at 1.11 eV, but with an ε₂ of 24 that is too damped to count as a plasmon. The lowest zero that is sharp, or has little loss, is the plasmon at 13.39 eV.", "For light polarised across c, the ε₂ of the transitions between bands is already over 1 at 0.3 eV, the lowest energy that is looked at, so no onset is given. A clear window, in which it stays under 1 just above the plasmon, is looked for only where the plasmon lies under 5 eV.", "At 633 nm, by axis, ε is 5.6 + 28i across c and 1.3 + 14i along c. Depending on the polarisation, it reflects 56% across c and 46% along c, a contrast of 11 points by the unrounded values.", "The absorption of a small sphere of it in water has no strong, clear peak between 0.5 and 5 eV, but rises to 69 μm² per μm³ by 5 eV. The sphere's plasmon needs ε₁ near −3.5 and a small ε₂.", "From 4.01 eV to 6.11 eV, ε₁ is negative for one polarisation and positive for another, and that is the widest of several such stretches. But to count as hyperbolic it has to be larger in size than ε₂ in both, and no such range is 0.05 eV wide. Within that stretch it comes nearest at 5.35 eV, where ε is −0.81 + 5.1i across c and 1.3 + 8.7i along c."]}, "run_times": {"this_property": ["r²SCAN single point with independent-particle optics (10 atoms, 294 k-points, 147-point k-mesh for the optics, 174 bands, k·p interpolation between the k-points): 98 s on 4 vCPUs (AMD EPYC)."]}}